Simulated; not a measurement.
{"formula": "RbH2I3O9", "space_group": "P1", "property": "point defect", "of": {"defect": "interstitial H"}, "method": {"name": "HSE06 supercell at one k-point, with the atoms held where r²SCAN left them after a search in PBEsol, and corrected for its size", "program": "VASP 6.6.1, with our DFT code for the band gap and the permittivities, and pydefect 0.10.1 for the correction"}, "notes": ["Charges from +1 to −1 were calculated, in a supercell of 60 atoms whose images lie 10.0 Å apart. There, at one mean-value k-point, away from Γ, VASP relaxed ten defect structures with PBEsol, and then, with r²SCAN, the best at each charge that the defect held. A relaxation stops, often at its first step in the second functional, once it is predicted to gain under 4 meV more in the first or 8 meV in the second, and that gain is counted. One that runs out of steps may have up to 50 meV left. The size correction (after Kumagai and Oba) uses a static permittivity of 6.9 to 14.0 by axis.", "Only its likeliest places were calculated, so a lower one may have been missed. Only the nearest neighbours are listed, so longer bonds may be left out.", "The remaining notes are on the crystal's structure and ground state.", "The gap in r²SCAN is typically 20 to 30% too narrow, by our tests."], "caution": "Some of these results are doubtful; see the notes after them.", "structure": {"cell": {"a": 7.482, "b": 7.591, "c": 8.245, "alpha": 77.96, "beta": 85.04, "gamma": 82.76}, "sites": [["Rb", "1a", 0, 0, 0], ["Rb", "1a", 0.2767, 0.63, 0.3044], ["H", "1a", 0.1271, 0.8703, 0.6398], ["H", "1a", 0.1652, 0.3113, 0.6815], ["H", "1a", 0.5654, 0.2275, 0.4782], ["H", "1a", 0.7156, 0.4057, 0.8189], ["I", "1a", 0.2992, 0.5148, 0.8151], ["I", "1a", 0.4918, 0.1343, 0.2321], ["I", "1a", 0.5409, 0.9434, 0.8007], ["I", "1a", 0.7482, 0.6876, 0.4878], ["I", "1a", 0.7844, 0.5016, 0.0652], ["I", "1a", 0.9771, 0.1483, 0.4664], ["O", "1a", 0.0022, 0.5773, 0.0563], ["O", "1a", 0.0472, 0.355, 0.5002], ["O", "1a", 0.1034, 0.0015, 0.6488], ["O", "1a", 0.1792, 0.6534, 0.6457], ["O", "1a", 0.2297, 0.287, 0.7861], ["O", "1a", 0.2734, 0.0584, 0.2426], ["O", "1a", 0.3763, 0.7886, 0.9009], ["O", "1a", 0.4482, 0.2426, 0.4249], ["O", "1a", 0.4534, 0.3532, 0.0944], ["O", "1a", 0.5212, 0.4798, 0.7162], ["O", "1a", 0.5509, 0.851, 0.4999], ["O", "1a", 0.5955, 0.0179, 0.985], ["O", "1a", 0.6788, 0.6124, 0.308], ["O", "1a", 0.7409, 0.7832, 0.7954], ["O", "1a", 0.7581, 0.1626, 0.5759], ["O", "1a", 0.8251, 0.2812, 0.2043], ["O", "1a", 0.8308, 0.3875, 0.8754], ["O", "1a", 0.9103, 0.8381, 0.3819]], "relaxed_in": "r²SCAN", "starting_structure": "a measured one from the Crystallography Open Database"}, "values": {"host_band_gap_eV": 4.84, "stable_charges": [1, -1], "transition_levels": [{"charges": "+1/-1", "above_valence_band_eV": 2.72, "below_conduction_band_eV": 2.12}]}, "ground_state": {"method": "r²SCAN", "program": "our DFT code", "energy_above_hull_meV_per_atom": 0, "magnetic_order": "none"}, "notes_on_the_results": {"notes": ["VASP then ran HSE06 on three of the defect's structures and on the perfect cell, with the atoms held. Those are the states that were stable in r²SCAN or might become so, and the hybrid hasn't tested any other charge. The valence-band top is the perfect cell's highest level, moved by r²SCAN's step from its k-point to the true top, and the gap of 4.8 eV is HSE06's by our DFT code. These values leave out spin–orbit coupling, which narrows the ground state's gap by 0.10 eV.", "As the Fermi level rises through the gap, the defect's charge goes from +1 to −1. (+1/−1) lies 2.72 eV above the valence-band top and 2.12 eV below the conduction-band bottom. It takes more than one electron at once (negative U), and there the charge 0 lies 0.51 eV higher.", "Counting from the valence-band top, the study from r²SCAN's energies, in the same gap, has (+1/−1) at 2.63 eV.", "At a charge of +1, it has 1 O at 1.02 Å. At a charge of −1, it has 1 O at 0.99 Å, and one O atom has moved 1.0 Å towards it.", "At a charge of −1 at least one starting structure didn't settle, or rearranged the whole cell, and is left out.", "HSE06 often makes so wide a gap too narrow, by a few tenths of an eV or, in the widest, by over 2 eV, so levels may lie further from one edge or both than is given, and one just inside the true gap may be missed."], "on_the_method": {"known_error": "This sort of defect wasn't checked systematically, but donors' levels deeper than 0.1 eV were 0.3 eV from measured ones on average, and anion vacancies' 0.5 eV."}}, "run_times": {"this_property": ["Our DFT code, r²SCAN single point (30 atoms, 3×3×3 k-mesh): 15 s on 16 vCPUs (AMD EPYC).", "Our DFT code, HSE06 single point with band energies (30 atoms, 18 k-points, bands at 4 k-points): 5.5 min on 16 vCPUs (AMD EPYC).", "Our DFT code, r²SCAN single point with band energies (30 atoms, 48 k-points, bands at 4 k-points): 19 s on 16 vCPUs (AMD EPYC).", "Our DFT code, r²SCAN DFPT Γ-point phonons, permittivity and Born charges with their ground state (30 atoms, 3×3×3 k-mesh, further k-points of its own for the field's response): 2.9 min on 16 vCPUs (AMD EPYC).", "pydefect, finite-size charge corrections, 13 runs: 2 to 3 s each on 4 vCPUs, summing to 33 s.", "Its runs, timed or not, include those on the perfect crystal, and the semilocal search for the defect's structures."]}}